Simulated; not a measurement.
{"formula": "Li3NbO4", "space_group": "Pmn2_1", "property": "spin–orbit splittings at the band edges", "method": {"name": "r²SCAN with spin–orbit coupling", "program": "dft", "known_error": "In our tests on 11 semiconductors with no atom heavier than tellurium, r²SCAN's split-off energies were typically 5% under the measured ones (in Carrier and Wei, arXiv:cond-mat/0403409), while its gaps are usually too narrow, and its spin splittings have had only one test against measurement (Sakano et al., arXiv:1205.3005)."}, "notes": ["The bands, and so the gap, were made self-consistent with spin–orbit coupling, with no atom moved.", "Coordinates of k are in the reciprocal axes of the conventional cell.", "The remaining notes are on the crystal's structure and ground state.", "In a wide-gap oxide of Ti, V, Nb, Ta, Mo or W, the gap in r²SCAN is typically 0 to 15% below the measured edge of absorption, by our tests."], "values": {"r²SCAN_gap_without_the_coupling_eV": 5.79, "r²SCAN_gap_with_the_coupling_eV": 5.77, "valence_top_at": "near k = (0.5, 0.33, 0.5)", "conduction_bottom_at": "near k = (0.29, 0, 0)", "valence_spin_splitting_meV": 23, "conduction_spin_splitting_meV": 2}, "structure": {"cell": {"a": 6.506, "b": 5.604, "c": 4.895}, "sites": [["Li", "2a", 0, 0.1857, 0], ["Li", "4b", 0.2459, 0.3394, 0.4987], ["Nb", "2a", 0, 0.8365, 0.5058], ["O", "2a", 0, 0.1538, 0.3986], ["O", "2a", 0, 0.8344, 0.8854], ["O", "4b", 0.2355, 0.6757, 0.3977]], "relaxed_in": "r²SCAN", "starting_structure": "a calculated one from the Open Quantum Materials Database"}, "ground_state": {"method": "r²SCAN", "program": "dft", "energy_above_hull_meV_per_atom": 21, "magnetic_order": "none"}, "notes_on_the_results": {"notes": ["Without the coupling, neither edge is a threefold level that lies clear of the other bands, so no split-off energy is given.", "Spins at the valence edge: the next level's spin isn't opposed to the edge's. The edge and the nearest level with an opposed spin lie 23 meV apart. The edge lies 0.187 Å⁻¹ from the zone-boundary point k = (0.5, 0.5, 0.5), where time reversal makes them meet, and 22 meV higher than the band there. At that point the level is fourfold, or nearly, so no one linear coefficient describes it.", "Spins at the conduction edge: the band's two branches lie 2.3 meV apart. The edge is a valley away from the k-points at which time reversal makes them meet, so it has no linear coefficient. Of such points the band comes nearest to the edge at the zone-boundary point k = (0.5, 0, 0), 20 meV higher, near which its branches part by 2αk, with α of 0.23 eV Å along [1 0 0] and next to nothing across it.", "The remaining notes are on the crystal's structure and ground state.", "The crystal lies 21 meV per atom above another structure of this formula, a measured one (COD 2009724) in space group I-43m."]}, "run_times": {"this_property": ["r²SCAN+SOC single point with band energies (16 atoms, 48 k-points, with a search for the band edges over many further k-points): 27 s on 16 vCPUs (AMD EPYC)."]}}